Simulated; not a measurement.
{"series": "A molecule breaks one of a surface atom's bonds (the etchant: HF; the proton's relay: H₂O; the atom's end groups: (OCH₃); the atom's bonds to the solid: 3; the kind of bond: an end group's)", "what_changes": "the surface and its site", "about": "These values are gathered from the members' own records, and the series may have further members that aren't given here. A pair of members is compared in the methods that have both. The methods disagree on it if two put it in opposite orders, each by more than any stated margin, and it's otherwise too close to tell if one is within that margin. Signs are counted likewise. A percentage is null where the mean size is within the margin. Agreement between methods doesn't show that they're right.", "quantities": [{"quantity": "the barrier from the lowest earlier minimum on the surface to the saddle, in eV", "methods_and_checks": [{"for": ["α-cristobalite SiO₂(101) with 4.9 OCH₃ per nm²; site 1; (*O)₃Si(OCH₃); bond to OCH₃", "α-cristobalite SiO₂(101) with 4.9 single silanols per nm²; site 1; (*O)₃Si(OCH₃); bond to OCH₃"], "about": "Plane-wave PAW DFT on slabs in VASP 6.6.1, with no zero-point terms. A learned potential proposed the structures, r²SCAN+rVV10 converged them, and any other method is a single point on those. Where 17 saddles from the same search were set against experiments, mostly for small molecules on silicon and metals, r²SCAN+rVV10's energy from the gas was off by 0.38 eV on average (70% of their mean size), and too low in 16. Against seven measured activation energies of eliminations from silanes, halodisilanes and germanes in the gas, r²SCAN+rVV10 with zero-point terms was off by 0.18 eV on average (8%), and missed our mark on the changes between like reactions (0.28 eV off, or about 100% of their mean size). On those molecules ωB97M-V (7%) and CCSD(T) (5%) met our marks. The highest step of one atom's removal didn't predict the measured activation energies of eight whole etches of Si and SiO₂, and missed our mark. Three of those, all by halogens or their atoms, had a stage for which no path to a stable product was found, and the other five were off by 0.8 eV on average (about 80%). These checks, and any counts of repeated searches, are from calculations in our DFT code, another code. The quickest 26 of 28 steps that were searched afresh in both codes had the same sort of outcome, though in one a search found only a part of the path. Their r²SCAN+rVV10 barriers and other energies differed by a mean 0.018 eV (under 2%), and by at most 0.05 eV but for two reaction energies (0.13 and 0.28 eV), whose searches probably found different products. The other 2 weren't compared. RPBE has no dispersion term, so can put a state that dispersion binds, as it does a large adsorbed molecule, far too high. The methods' agreement is therefore also counted without it. A value “on a cluster” is a hybrid's on the slab, corrected to the named method on a cluster that is cut from it, and so isn't independent of that hybrid's."}, {"for": ["β-Si₃N₄(0001) with 6.0 NH₂ and 6.0 NH per nm²; site 1; (*N)₂(*NH)Si(OCH₃); bond to OCH₃"], "about": "Plane-wave PAW DFT on slabs in VASP 6.6.1, with no zero-point terms. A learned potential proposed the structures, r²SCAN+rVV10 converged them, and any other method is a single point on those. Where 17 saddles from the same search were set against experiments, mostly for small molecules on silicon and metals, r²SCAN+rVV10's energy from the gas was off by 0.38 eV on average (70% of their mean size), and too low in 16. Against seven measured activation energies of eliminations from silanes, halodisilanes and germanes in the gas, r²SCAN+rVV10 with zero-point terms was off by 0.18 eV on average (8%), and missed our mark on the changes between like reactions (0.28 eV off, or about 100% of their mean size). On those molecules ωB97M-V (7%) and CCSD(T) (5%) met our marks. The highest step of one atom's removal didn't predict the measured activation energies of eight whole etches of Si and SiO₂, and missed our mark. Three of those, all by halogens or their atoms, had a stage for which no path to a stable product was found, and the other five were off by 0.8 eV on average (about 80%). These checks, and any counts of repeated searches, are from calculations in our DFT code, another code. The quickest 26 of 28 steps that were searched afresh in both codes had the same sort of outcome, though in one a search found only a part of the path. Their r²SCAN+rVV10 barriers and other energies differed by a mean 0.018 eV (under 2%), and by at most 0.05 eV but for two reaction energies (0.13 and 0.28 eV), whose searches probably found different products. The other 2 weren't compared. RPBE has no dispersion term, so can put a state that dispersion binds, as it does a large adsorbed molecule, far too high. The methods' agreement is therefore also counted without it."}], "members": [{"member": "α-cristobalite SiO₂(101) with 4.9 OCH₃ per nm²; site 1; (*O)₃Si(OCH₃); bond to OCH₃", "r²SCAN+rVV10": 0.86, "CCSD(T) on a cluster": 1.12, "HSE06-D3(BJ)": 1.06, "rev-vdW-DF2": 0.87, "RPBE": 1.37, "ωB97M-V on a cluster": 1.0}, {"member": "α-cristobalite SiO₂(101) with 4.9 single silanols per nm²; site 1; (*O)₃Si(OCH₃); bond to OCH₃", "r²SCAN+rVV10": 1.15, "CCSD(T) on a cluster": 1.4, "HSE06-D3(BJ)": 1.37, "rev-vdW-DF2": 1.17, "RPBE": 1.63, "ωB97M-V on a cluster": 1.3}, {"member": "β-Si₃N₄(0001) with 6.0 NH₂ and 6.0 NH per nm²; site 1; (*N)₂(*NH)Si(OCH₃); bond to OCH₃", "note": "Its own record lists a doubt. In its adsorbed complex a proton is shared or has passed to a base. The path's start lies 0.42 eV above the adsorbed complex. No path up to it was converged, so a higher saddle may lie there. A proton is held on the way by the surface's own N, so the surface helps this path as a base or a relay would. ", "r²SCAN+rVV10": 1.47, "HSE06-D3(BJ)": 1.53, "rev-vdW-DF2": 1.49, "RPBE": 1.64}], "agreement": {"margin": 0.03, "all methods but CCSD(T) on a cluster and RPBE and ωB97M-V on a cluster": {"on_each_member's_sign": {"agree": 3, "disagree": 0}, "on_each_pair's_order": {"agree": 3, "disagree": 0}}, "all methods": {"on_each_member's_sign": {"agree": 3, "disagree": 0}, "on_each_pair's_order": {"agree": 2, "disagree": 0, "too_close_to_tell": 1}}, "HSE06-D3(BJ) against r²SCAN+rVV10": {"on_each_member's_sign": {"agree": 3, "disagree": 0}, "on_each_pair's_order": {"agree": 3, "disagree": 0}, "mean_difference": 0.16, "mean_absolute_difference_as_percent_of_the_mean_size": 13.8, "mean_absolute_difference_in_changes_between_members_as_percent_of_their_mean_size": 26.2}, "rev-vdW-DF2 against r²SCAN+rVV10": {"on_each_member's_sign": {"agree": 3, "disagree": 0}, "on_each_pair's_order": {"agree": 3, "disagree": 0}, "mean_difference": 0.0167, "mean_absolute_difference_as_percent_of_the_mean_size": 1.4, "mean_absolute_difference_in_changes_between_members_as_percent_of_their_mean_size": 1.6}, "RPBE against r²SCAN+rVV10": {"on_each_member's_sign": {"agree": 3, "disagree": 0}, "on_each_pair's_order": {"agree": 2, "disagree": 0, "too_close_to_tell": 1}, "mean_difference": 0.387, "mean_absolute_difference_as_percent_of_the_mean_size": 33.3, "mean_absolute_difference_in_changes_between_members_as_percent_of_their_mean_size": 55.7}, "CCSD(T) on a cluster against r²SCAN+rVV10": {"on_each_member's_sign": {"agree": 2, "disagree": 0}, "on_each_pair's_order": {"agree": 1, "disagree": 0}, "mean_difference": 0.255, "mean_absolute_difference_as_percent_of_the_mean_size": 25.4, "mean_absolute_difference_in_changes_between_members_as_percent_of_their_mean_size": 3.4}, "ωB97M-V on a cluster against r²SCAN+rVV10": {"on_each_member's_sign": {"agree": 2, "disagree": 0}, "on_each_pair's_order": {"agree": 1, "disagree": 0}, "mean_difference": 0.145, "mean_absolute_difference_as_percent_of_the_mean_size": 14.4, "mean_absolute_difference_in_changes_between_members_as_percent_of_their_mean_size": 3.4}}}, {"quantity": "the largest rise on the whole way from the reactants to the products, any desorption included, in eV", "methods_and_checks": [{"for": ["α-cristobalite SiO₂(101) with 4.9 OCH₃ per nm²; site 1; (*O)₃Si(OCH₃); bond to OCH₃", "α-cristobalite SiO₂(101) with 4.9 single silanols per nm²; site 1; (*O)₃Si(OCH₃); bond to OCH₃"], "about": "Plane-wave PAW DFT on slabs in VASP 6.6.1, with no zero-point terms. A learned potential proposed the structures, r²SCAN+rVV10 converged them, and any other method is a single point on those. Where 17 saddles from the same search were set against experiments, mostly for small molecules on silicon and metals, r²SCAN+rVV10's energy from the gas was off by 0.38 eV on average (70% of their mean size), and too low in 16. Against seven measured activation energies of eliminations from silanes, halodisilanes and germanes in the gas, r²SCAN+rVV10 with zero-point terms was off by 0.18 eV on average (8%), and missed our mark on the changes between like reactions (0.28 eV off, or about 100% of their mean size). On those molecules ωB97M-V (7%) and CCSD(T) (5%) met our marks. The highest step of one atom's removal didn't predict the measured activation energies of eight whole etches of Si and SiO₂, and missed our mark. Three of those, all by halogens or their atoms, had a stage for which no path to a stable product was found, and the other five were off by 0.8 eV on average (about 80%). These checks, and any counts of repeated searches, are from calculations in our DFT code, another code. The quickest 26 of 28 steps that were searched afresh in both codes had the same sort of outcome, though in one a search found only a part of the path. Their r²SCAN+rVV10 barriers and other energies differed by a mean 0.018 eV (under 2%), and by at most 0.05 eV but for two reaction energies (0.13 and 0.28 eV), whose searches probably found different products. The other 2 weren't compared. RPBE has no dispersion term, so can put a state that dispersion binds, as it does a large adsorbed molecule, far too high. The methods' agreement is therefore also counted without it. A value “on a cluster” is a hybrid's on the slab, corrected to the named method on a cluster that is cut from it, and so isn't independent of that hybrid's."}, {"for": ["β-Si₃N₄(0001) with 6.0 NH₂ and 6.0 NH per nm²; site 1; (*N)₂(*NH)Si(OCH₃); bond to OCH₃"], "about": "Plane-wave PAW DFT on slabs in VASP 6.6.1, with no zero-point terms. A learned potential proposed the structures, r²SCAN+rVV10 converged them, and any other method is a single point on those. Where 17 saddles from the same search were set against experiments, mostly for small molecules on silicon and metals, r²SCAN+rVV10's energy from the gas was off by 0.38 eV on average (70% of their mean size), and too low in 16. Against seven measured activation energies of eliminations from silanes, halodisilanes and germanes in the gas, r²SCAN+rVV10 with zero-point terms was off by 0.18 eV on average (8%), and missed our mark on the changes between like reactions (0.28 eV off, or about 100% of their mean size). On those molecules ωB97M-V (7%) and CCSD(T) (5%) met our marks. The highest step of one atom's removal didn't predict the measured activation energies of eight whole etches of Si and SiO₂, and missed our mark. Three of those, all by halogens or their atoms, had a stage for which no path to a stable product was found, and the other five were off by 0.8 eV on average (about 80%). These checks, and any counts of repeated searches, are from calculations in our DFT code, another code. The quickest 26 of 28 steps that were searched afresh in both codes had the same sort of outcome, though in one a search found only a part of the path. Their r²SCAN+rVV10 barriers and other energies differed by a mean 0.018 eV (under 2%), and by at most 0.05 eV but for two reaction energies (0.13 and 0.28 eV), whose searches probably found different products. The other 2 weren't compared. RPBE has no dispersion term, so can put a state that dispersion binds, as it does a large adsorbed molecule, far too high. The methods' agreement is therefore also counted without it."}], "members": [{"member": "α-cristobalite SiO₂(101) with 4.9 OCH₃ per nm²; site 1; (*O)₃Si(OCH₃); bond to OCH₃", "note": "It includes the relay's own desorption.", "r²SCAN+rVV10": 1.05, "CCSD(T) on a cluster": 1.12, "HSE06-D3(BJ)": 1.06, "rev-vdW-DF2": 0.99, "RPBE": 1.37, "ωB97M-V on a cluster": 1.0}, {"member": "α-cristobalite SiO₂(101) with 4.9 single silanols per nm²; site 1; (*O)₃Si(OCH₃); bond to OCH₃", "note": "It includes the relay's own desorption.", "r²SCAN+rVV10": 1.24, "CCSD(T) on a cluster": 1.4, "HSE06-D3(BJ)": 1.37, "rev-vdW-DF2": 1.2, "RPBE": 1.63, "ωB97M-V on a cluster": 1.3}, {"member": "β-Si₃N₄(0001) with 6.0 NH₂ and 6.0 NH per nm²; site 1; (*N)₂(*NH)Si(OCH₃); bond to OCH₃", "note": "Its own record lists a doubt. In its adsorbed complex a proton is shared or has passed to a base. A proton is held on the way by the surface's own N, so the surface helps this path as a base or a relay would. ", "r²SCAN+rVV10": 1.47, "HSE06-D3(BJ)": 1.53, "rev-vdW-DF2": 1.49, "RPBE": 1.64}], "agreement": {"margin": 0.03, "all methods but CCSD(T) on a cluster and RPBE and ωB97M-V on a cluster": {"on_each_member's_sign": {"agree": 3, "disagree": 0}, "on_each_pair's_order": {"agree": 3, "disagree": 0}}, "all methods": {"on_each_member's_sign": {"agree": 3, "disagree": 0}, "on_each_pair's_order": {"agree": 2, "disagree": 0, "too_close_to_tell": 1}}, "HSE06-D3(BJ) against r²SCAN+rVV10": {"on_each_member's_sign": {"agree": 3, "disagree": 0}, "on_each_pair's_order": {"agree": 3, "disagree": 0}, "mean_difference": 0.0667, "mean_absolute_difference_as_percent_of_the_mean_size": 5.3, "mean_absolute_difference_in_changes_between_members_as_percent_of_their_mean_size": 28.6}, "rev-vdW-DF2 against r²SCAN+rVV10": {"on_each_member's_sign": {"agree": 3, "disagree": 0}, "on_each_pair's_order": {"agree": 3, "disagree": 0}, "mean_difference": -0.0267, "mean_absolute_difference_as_percent_of_the_mean_size": 3.2, "mean_absolute_difference_in_changes_between_members_as_percent_of_their_mean_size": 19.0}, "RPBE against r²SCAN+rVV10": {"on_each_member's_sign": {"agree": 3, "disagree": 0}, "on_each_pair's_order": {"agree": 2, "disagree": 0, "too_close_to_tell": 1}, "mean_difference": 0.293, "mean_absolute_difference_as_percent_of_the_mean_size": 23.4, "mean_absolute_difference_in_changes_between_members_as_percent_of_their_mean_size": 52.4}, "CCSD(T) on a cluster against r²SCAN+rVV10": {"on_each_member's_sign": {"agree": 2, "disagree": 0}, "on_each_pair's_order": {"agree": 1, "disagree": 0}, "mean_difference": 0.115, "mean_absolute_difference_as_percent_of_the_mean_size": 10.0, "mean_absolute_difference_in_changes_between_members_as_percent_of_their_mean_size": 47.4}, "ωB97M-V on a cluster against r²SCAN+rVV10": {"on_each_member's_sign": {"agree": 2, "disagree": 0}, "on_each_pair's_order": {"agree": 1, "disagree": 0}, "mean_difference": 0.005, "mean_absolute_difference_as_percent_of_the_mean_size": 4.8, "mean_absolute_difference_in_changes_between_members_as_percent_of_their_mean_size": 57.9}}}, {"quantity": "the saddle's energy from the gas, in eV", "methods_and_checks": [{"for": ["α-cristobalite SiO₂(101) with 4.9 OCH₃ per nm²; site 1; (*O)₃Si(OCH₃); bond to OCH₃", "α-cristobalite SiO₂(101) with 4.9 single silanols per nm²; site 1; (*O)₃Si(OCH₃); bond to OCH₃"], "about": "Plane-wave PAW DFT on slabs in VASP 6.6.1, with no zero-point terms. A learned potential proposed the structures, r²SCAN+rVV10 converged them, and any other method is a single point on those. Where 17 saddles from the same search were set against experiments, mostly for small molecules on silicon and metals, r²SCAN+rVV10's energy from the gas was off by 0.38 eV on average (70% of their mean size), and too low in 16. Against seven measured activation energies of eliminations from silanes, halodisilanes and germanes in the gas, r²SCAN+rVV10 with zero-point terms was off by 0.18 eV on average (8%), and missed our mark on the changes between like reactions (0.28 eV off, or about 100% of their mean size). On those molecules ωB97M-V (7%) and CCSD(T) (5%) met our marks. The highest step of one atom's removal didn't predict the measured activation energies of eight whole etches of Si and SiO₂, and missed our mark. Three of those, all by halogens or their atoms, had a stage for which no path to a stable product was found, and the other five were off by 0.8 eV on average (about 80%). These checks, and any counts of repeated searches, are from calculations in our DFT code, another code. The quickest 26 of 28 steps that were searched afresh in both codes had the same sort of outcome, though in one a search found only a part of the path. Their r²SCAN+rVV10 barriers and other energies differed by a mean 0.018 eV (under 2%), and by at most 0.05 eV but for two reaction energies (0.13 and 0.28 eV), whose searches probably found different products. The other 2 weren't compared. RPBE has no dispersion term, so can put a state that dispersion binds, as it does a large adsorbed molecule, far too high. The methods' agreement is therefore also counted without it. A value “on a cluster” is a hybrid's on the slab, corrected to the named method on a cluster that is cut from it, and so isn't independent of that hybrid's."}, {"for": ["β-Si₃N₄(0001) with 6.0 NH₂ and 6.0 NH per nm²; site 1; (*N)₂(*NH)Si(OCH₃); bond to OCH₃"], "about": "Plane-wave PAW DFT on slabs in VASP 6.6.1, with no zero-point terms. A learned potential proposed the structures, r²SCAN+rVV10 converged them, and any other method is a single point on those. Where 17 saddles from the same search were set against experiments, mostly for small molecules on silicon and metals, r²SCAN+rVV10's energy from the gas was off by 0.38 eV on average (70% of their mean size), and too low in 16. Against seven measured activation energies of eliminations from silanes, halodisilanes and germanes in the gas, r²SCAN+rVV10 with zero-point terms was off by 0.18 eV on average (8%), and missed our mark on the changes between like reactions (0.28 eV off, or about 100% of their mean size). On those molecules ωB97M-V (7%) and CCSD(T) (5%) met our marks. The highest step of one atom's removal didn't predict the measured activation energies of eight whole etches of Si and SiO₂, and missed our mark. Three of those, all by halogens or their atoms, had a stage for which no path to a stable product was found, and the other five were off by 0.8 eV on average (about 80%). These checks, and any counts of repeated searches, are from calculations in our DFT code, another code. The quickest 26 of 28 steps that were searched afresh in both codes had the same sort of outcome, though in one a search found only a part of the path. Their r²SCAN+rVV10 barriers and other energies differed by a mean 0.018 eV (under 2%), and by at most 0.05 eV but for two reaction energies (0.13 and 0.28 eV), whose searches probably found different products. The other 2 weren't compared. RPBE has no dispersion term, so can put a state that dispersion binds, as it does a large adsorbed molecule, far too high. The methods' agreement is therefore also counted without it."}], "members": [{"member": "α-cristobalite SiO₂(101) with 4.9 OCH₃ per nm²; site 1; (*O)₃Si(OCH₃); bond to OCH₃", "r²SCAN+rVV10": -0.35, "CCSD(T) on a cluster": 0.12, "HSE06-D3(BJ)": -0.03, "rev-vdW-DF2": -0.24, "RPBE": 0.81, "ωB97M-V on a cluster": -0.05}, {"member": "α-cristobalite SiO₂(101) with 4.9 single silanols per nm²; site 1; (*O)₃Si(OCH₃); bond to OCH₃", "r²SCAN+rVV10": -0.27, "CCSD(T) on a cluster": 0.14, "HSE06-D3(BJ)": 0.0, "rev-vdW-DF2": -0.15, "RPBE": 0.77, "ωB97M-V on a cluster": -0.02}, {"member": "β-Si₃N₄(0001) with 6.0 NH₂ and 6.0 NH per nm²; site 1; (*N)₂(*NH)Si(OCH₃); bond to OCH₃", "note": "Its own record lists a doubt. In its adsorbed complex a proton is shared or has passed to a base. A proton is held on the way by the surface's own N, so the surface helps this path as a base or a relay would. ", "r²SCAN+rVV10": 0.01, "HSE06-D3(BJ)": 0.21, "rev-vdW-DF2": 0.09, "RPBE": 0.82}], "agreement": {"margin": 0.03, "all methods but CCSD(T) on a cluster and RPBE and ωB97M-V on a cluster": {"on_each_member's_sign": {"agree": 0, "disagree": 0, "too_close_to_tell": 3}, "on_each_pair's_order": {"agree": 2, "disagree": 0, "too_close_to_tell": 1}}, "all methods": {"on_each_member's_sign": {"agree": 0, "disagree": 2, "too_close_to_tell": 1}, "on_each_pair's_order": {"agree": 1, "disagree": 1, "too_close_to_tell": 1}}, "HSE06-D3(BJ) against r²SCAN+rVV10": {"on_each_member's_sign": {"agree": 0, "disagree": 0, "too_close_to_tell": 3}, "on_each_pair's_order": {"agree": 2, "disagree": 0, "too_close_to_tell": 1}, "mean_difference": 0.263, "mean_absolute_difference_as_percent_of_the_mean_size": 125.4, "mean_absolute_difference_in_changes_between_members_as_percent_of_their_mean_size": 33.3}, "rev-vdW-DF2 against r²SCAN+rVV10": {"on_each_member's_sign": {"agree": 2, "disagree": 0, "too_close_to_tell": 1}, "on_each_pair's_order": {"agree": 3, "disagree": 0}, "mean_difference": 0.103, "mean_absolute_difference_as_percent_of_the_mean_size": 49.2, "mean_absolute_difference_in_changes_between_members_as_percent_of_their_mean_size": 11.1}, "RPBE against r²SCAN+rVV10": {"on_each_member's_sign": {"agree": 0, "disagree": 2, "too_close_to_tell": 1}, "on_each_pair's_order": {"agree": 1, "disagree": 1, "too_close_to_tell": 1}, "mean_difference": 1.0, "mean_absolute_difference_as_percent_of_the_mean_size": 477.8, "mean_absolute_difference_in_changes_between_members_as_percent_of_their_mean_size": 97.2}, "CCSD(T) on a cluster against r²SCAN+rVV10": {"on_each_member's_sign": {"agree": 0, "disagree": 2}, "on_each_pair's_order": {"agree": 0, "disagree": 0, "too_close_to_tell": 1}, "mean_difference": 0.44, "mean_absolute_difference_as_percent_of_the_mean_size": 141.9, "mean_absolute_difference_in_changes_between_members_as_percent_of_their_mean_size": 75.0}, "ωB97M-V on a cluster against r²SCAN+rVV10": {"on_each_member's_sign": {"agree": 1, "disagree": 0, "too_close_to_tell": 1}, "on_each_pair's_order": {"agree": 0, "disagree": 0, "too_close_to_tell": 1}, "mean_difference": 0.275, "mean_absolute_difference_as_percent_of_the_mean_size": 88.7, "mean_absolute_difference_in_changes_between_members_as_percent_of_their_mean_size": 62.5}}}, {"quantity": "the adsorption energy, in eV", "methods_and_checks": [{"for": ["α-cristobalite SiO₂(101) with 4.9 OCH₃ per nm²; site 1; (*O)₃Si(OCH₃); bond to OCH₃", "α-cristobalite SiO₂(101) with 4.9 single silanols per nm²; site 1; (*O)₃Si(OCH₃); bond to OCH₃"], "about": "Plane-wave PAW DFT on slabs in VASP 6.6.1, with no zero-point terms. A learned potential proposed the structures, r²SCAN+rVV10 converged them, and any other method is a single point on those. Where 17 saddles from the same search were set against experiments, mostly for small molecules on silicon and metals, r²SCAN+rVV10's energy from the gas was off by 0.38 eV on average (70% of their mean size), and too low in 16. Against seven measured activation energies of eliminations from silanes, halodisilanes and germanes in the gas, r²SCAN+rVV10 with zero-point terms was off by 0.18 eV on average (8%), and missed our mark on the changes between like reactions (0.28 eV off, or about 100% of their mean size). On those molecules ωB97M-V (7%) and CCSD(T) (5%) met our marks. The highest step of one atom's removal didn't predict the measured activation energies of eight whole etches of Si and SiO₂, and missed our mark. Three of those, all by halogens or their atoms, had a stage for which no path to a stable product was found, and the other five were off by 0.8 eV on average (about 80%). These checks, and any counts of repeated searches, are from calculations in our DFT code, another code. The quickest 26 of 28 steps that were searched afresh in both codes had the same sort of outcome, though in one a search found only a part of the path. Their r²SCAN+rVV10 barriers and other energies differed by a mean 0.018 eV (under 2%), and by at most 0.05 eV but for two reaction energies (0.13 and 0.28 eV), whose searches probably found different products. The other 2 weren't compared. RPBE has no dispersion term, so can put a state that dispersion binds, as it does a large adsorbed molecule, far too high. The methods' agreement is therefore also counted without it. A value “on a cluster” is a hybrid's on the slab, corrected to the named method on a cluster that is cut from it, and so isn't independent of that hybrid's."}, {"for": ["β-Si₃N₄(0001) with 6.0 NH₂ and 6.0 NH per nm²; site 1; (*N)₂(*NH)Si(OCH₃); bond to OCH₃"], "about": "Plane-wave PAW DFT on slabs in VASP 6.6.1, with no zero-point terms. A learned potential proposed the structures, r²SCAN+rVV10 converged them, and any other method is a single point on those. Where 17 saddles from the same search were set against experiments, mostly for small molecules on silicon and metals, r²SCAN+rVV10's energy from the gas was off by 0.38 eV on average (70% of their mean size), and too low in 16. Against seven measured activation energies of eliminations from silanes, halodisilanes and germanes in the gas, r²SCAN+rVV10 with zero-point terms was off by 0.18 eV on average (8%), and missed our mark on the changes between like reactions (0.28 eV off, or about 100% of their mean size). On those molecules ωB97M-V (7%) and CCSD(T) (5%) met our marks. The highest step of one atom's removal didn't predict the measured activation energies of eight whole etches of Si and SiO₂, and missed our mark. Three of those, all by halogens or their atoms, had a stage for which no path to a stable product was found, and the other five were off by 0.8 eV on average (about 80%). These checks, and any counts of repeated searches, are from calculations in our DFT code, another code. The quickest 26 of 28 steps that were searched afresh in both codes had the same sort of outcome, though in one a search found only a part of the path. Their r²SCAN+rVV10 barriers and other energies differed by a mean 0.018 eV (under 2%), and by at most 0.05 eV but for two reaction energies (0.13 and 0.28 eV), whose searches probably found different products. The other 2 weren't compared. RPBE has no dispersion term, so can put a state that dispersion binds, as it does a large adsorbed molecule, far too high. The methods' agreement is therefore also counted without it."}], "members": [{"member": "α-cristobalite SiO₂(101) with 4.9 OCH₃ per nm²; site 1; (*O)₃Si(OCH₃); bond to OCH₃", "r²SCAN+rVV10": -1.21, "CCSD(T) on a cluster": -1.0, "HSE06-D3(BJ)": -1.1, "rev-vdW-DF2": -1.11, "RPBE": -0.57, "ωB97M-V on a cluster": -1.05}, {"member": "α-cristobalite SiO₂(101) with 4.9 single silanols per nm²; site 1; (*O)₃Si(OCH₃); bond to OCH₃", "r²SCAN+rVV10": -1.42, "CCSD(T) on a cluster": -1.27, "HSE06-D3(BJ)": -1.37, "rev-vdW-DF2": -1.33, "RPBE": -0.86, "ωB97M-V on a cluster": -1.32}, {"member": "β-Si₃N₄(0001) with 6.0 NH₂ and 6.0 NH per nm²; site 1; (*N)₂(*NH)Si(OCH₃); bond to OCH₃", "note": "Its own record lists a doubt. In its adsorbed complex a proton is shared or has passed to a base.", "r²SCAN+rVV10": -1.46, "HSE06-D3(BJ)": -1.32, "rev-vdW-DF2": -1.4, "RPBE": -0.82}], "agreement": {"margin": 0.03, "all methods but CCSD(T) on a cluster and RPBE and ωB97M-V on a cluster": {"on_each_member's_sign": {"agree": 3, "disagree": 0}, "on_each_pair's_order": {"agree": 2, "disagree": 1}}, "all methods": {"on_each_member's_sign": {"agree": 3, "disagree": 0}, "on_each_pair's_order": {"agree": 2, "disagree": 1}}, "HSE06-D3(BJ) against r²SCAN+rVV10": {"on_each_member's_sign": {"agree": 3, "disagree": 0}, "on_each_pair's_order": {"agree": 2, "disagree": 1}, "mean_difference": 0.1, "mean_absolute_difference_as_percent_of_the_mean_size": 7.3, "mean_absolute_difference_in_changes_between_members_as_percent_of_their_mean_size": 36.0}, "rev-vdW-DF2 against r²SCAN+rVV10": {"on_each_member's_sign": {"agree": 3, "disagree": 0}, "on_each_pair's_order": {"agree": 3, "disagree": 0}, "mean_difference": 0.0833, "mean_absolute_difference_as_percent_of_the_mean_size": 6.1, "mean_absolute_difference_in_changes_between_members_as_percent_of_their_mean_size": 16.0}, "RPBE against r²SCAN+rVV10": {"on_each_member's_sign": {"agree": 3, "disagree": 0}, "on_each_pair's_order": {"agree": 2, "disagree": 1}, "mean_difference": 0.613, "mean_absolute_difference_as_percent_of_the_mean_size": 45.0, "mean_absolute_difference_in_changes_between_members_as_percent_of_their_mean_size": 32.0}, "CCSD(T) on a cluster against r²SCAN+rVV10": {"on_each_member's_sign": {"agree": 2, "disagree": 0}, "on_each_pair's_order": {"agree": 1, "disagree": 0}, "mean_difference": 0.18, "mean_absolute_difference_as_percent_of_the_mean_size": 13.7, "mean_absolute_difference_in_changes_between_members_as_percent_of_their_mean_size": 28.6}, "ωB97M-V on a cluster against r²SCAN+rVV10": {"on_each_member's_sign": {"agree": 2, "disagree": 0}, "on_each_pair's_order": {"agree": 1, "disagree": 0}, "mean_difference": 0.13, "mean_absolute_difference_as_percent_of_the_mean_size": 9.9, "mean_absolute_difference_in_changes_between_members_as_percent_of_their_mean_size": 28.6}}}, {"quantity": "the reaction energy, in eV", "methods_and_checks": [{"for": ["α-cristobalite SiO₂(101) with 4.9 OCH₃ per nm²; site 1; (*O)₃Si(OCH₃); bond to OCH₃", "α-cristobalite SiO₂(101) with 4.9 single silanols per nm²; site 1; (*O)₃Si(OCH₃); bond to OCH₃"], "about": "Plane-wave PAW DFT on slabs in VASP 6.6.1, with no zero-point terms. A learned potential proposed the structures, r²SCAN+rVV10 converged them, and any other method is a single point on those. Where 17 saddles from the same search were set against experiments, mostly for small molecules on silicon and metals, r²SCAN+rVV10's energy from the gas was off by 0.38 eV on average (70% of their mean size), and too low in 16. Against seven measured activation energies of eliminations from silanes, halodisilanes and germanes in the gas, r²SCAN+rVV10 with zero-point terms was off by 0.18 eV on average (8%), and missed our mark on the changes between like reactions (0.28 eV off, or about 100% of their mean size). On those molecules ωB97M-V (7%) and CCSD(T) (5%) met our marks. The highest step of one atom's removal didn't predict the measured activation energies of eight whole etches of Si and SiO₂, and missed our mark. Three of those, all by halogens or their atoms, had a stage for which no path to a stable product was found, and the other five were off by 0.8 eV on average (about 80%). These checks, and any counts of repeated searches, are from calculations in our DFT code, another code. The quickest 26 of 28 steps that were searched afresh in both codes had the same sort of outcome, though in one a search found only a part of the path. Their r²SCAN+rVV10 barriers and other energies differed by a mean 0.018 eV (under 2%), and by at most 0.05 eV but for two reaction energies (0.13 and 0.28 eV), whose searches probably found different products. The other 2 weren't compared. RPBE has no dispersion term, so can put a state that dispersion binds, as it does a large adsorbed molecule, far too high. The methods' agreement is therefore also counted without it. A value “on a cluster” is a hybrid's on the slab, corrected to the named method on a cluster that is cut from it, and so isn't independent of that hybrid's."}, {"for": ["β-Si₃N₄(0001) with 6.0 NH₂ and 6.0 NH per nm²; site 1; (*N)₂(*NH)Si(OCH₃); bond to OCH₃"], "about": "Plane-wave PAW DFT on slabs in VASP 6.6.1, with no zero-point terms. A learned potential proposed the structures, r²SCAN+rVV10 converged them, and any other method is a single point on those. Where 17 saddles from the same search were set against experiments, mostly for small molecules on silicon and metals, r²SCAN+rVV10's energy from the gas was off by 0.38 eV on average (70% of their mean size), and too low in 16. Against seven measured activation energies of eliminations from silanes, halodisilanes and germanes in the gas, r²SCAN+rVV10 with zero-point terms was off by 0.18 eV on average (8%), and missed our mark on the changes between like reactions (0.28 eV off, or about 100% of their mean size). On those molecules ωB97M-V (7%) and CCSD(T) (5%) met our marks. The highest step of one atom's removal didn't predict the measured activation energies of eight whole etches of Si and SiO₂, and missed our mark. Three of those, all by halogens or their atoms, had a stage for which no path to a stable product was found, and the other five were off by 0.8 eV on average (about 80%). These checks, and any counts of repeated searches, are from calculations in our DFT code, another code. The quickest 26 of 28 steps that were searched afresh in both codes had the same sort of outcome, though in one a search found only a part of the path. Their r²SCAN+rVV10 barriers and other energies differed by a mean 0.018 eV (under 2%), and by at most 0.05 eV but for two reaction energies (0.13 and 0.28 eV), whose searches probably found different products. The other 2 weren't compared. RPBE has no dispersion term, so can put a state that dispersion binds, as it does a large adsorbed molecule, far too high. The methods' agreement is therefore also counted without it."}], "members": [{"member": "α-cristobalite SiO₂(101) with 4.9 OCH₃ per nm²; site 1; (*O)₃Si(OCH₃); bond to OCH₃", "note": "It's to the lowest product found. The path's own is -0.16 eV in r²SCAN+rVV10.", "r²SCAN+rVV10": -0.29, "HSE06-D3(BJ)": -0.25, "rev-vdW-DF2": -0.24, "RPBE": -0.57}, {"member": "α-cristobalite SiO₂(101) with 4.9 single silanols per nm²; site 1; (*O)₃Si(OCH₃); bond to OCH₃", "note": "It's to the lowest product found. The path's own is -0.18 eV in r²SCAN+rVV10.", "r²SCAN+rVV10": -0.28, "HSE06-D3(BJ)": -0.25, "rev-vdW-DF2": -0.23, "RPBE": -0.52}, {"member": "β-Si₃N₄(0001) with 6.0 NH₂ and 6.0 NH per nm²; site 1; (*N)₂(*NH)Si(OCH₃); bond to OCH₃", "note": "Its own record lists a doubt. In its adsorbed complex a proton is shared or has passed to a base. It's to the lowest product found. The path's own is -0.47 eV in r²SCAN+rVV10.", "r²SCAN+rVV10": -0.49, "HSE06-D3(BJ)": -0.42, "rev-vdW-DF2": -0.45, "RPBE": -0.88}], "agreement": {"margin": 0.03, "all methods but RPBE": {"on_each_member's_sign": {"agree": 3, "disagree": 0}, "on_each_pair's_order": {"agree": 2, "disagree": 0, "too_close_to_tell": 1}}, "all methods": {"on_each_member's_sign": {"agree": 3, "disagree": 0}, "on_each_pair's_order": {"agree": 2, "disagree": 0, "too_close_to_tell": 1}}, "HSE06-D3(BJ) against r²SCAN+rVV10": {"on_each_member's_sign": {"agree": 3, "disagree": 0}, "on_each_pair's_order": {"agree": 2, "disagree": 0, "too_close_to_tell": 1}, "mean_difference": 0.0467, "mean_absolute_difference_as_percent_of_the_mean_size": 13.2, "mean_absolute_difference_in_changes_between_members_as_percent_of_their_mean_size": 19.0}, "rev-vdW-DF2 against r²SCAN+rVV10": {"on_each_member's_sign": {"agree": 3, "disagree": 0}, "on_each_pair's_order": {"agree": 2, "disagree": 0, "too_close_to_tell": 1}, "mean_difference": 0.0467, "mean_absolute_difference_as_percent_of_the_mean_size": 13.2, "mean_absolute_difference_in_changes_between_members_as_percent_of_their_mean_size": 4.8}, "RPBE against r²SCAN+rVV10": {"on_each_member's_sign": {"agree": 3, "disagree": 0}, "on_each_pair's_order": {"agree": 2, "disagree": 0, "too_close_to_tell": 1}, "mean_difference": -0.303, "mean_absolute_difference_as_percent_of_the_mean_size": 85.8, "mean_absolute_difference_in_changes_between_members_as_percent_of_their_mean_size": 71.4}}}]}